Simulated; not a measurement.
{"material": "amorphous SiO₂/largely crystalline HfO₂ with an oxide layer of La", "family": "dipole layers between amorphous silica and largely crystalline hafnia", "design": {"dopant": "La", "codopant": null, "share": 50}, "added_cations_1e14_per_cm2": {"La": 7.26}, "method": "Learned potentials made this structure. NEP89 quenched the two films, and PET-MAD relaxed them, and then, with every mass set to 25 u, melted the middle of the stack at 5000 K, held it at 3200 K for 4.5 ps, cooled it to 1400 K in 9 ps and then to 100 K, and relaxed it. r²SCAN at 500 eV (PAW, Γ point, dipole correction) then relaxed it for up to 12 steps, towards 0.12 eV/Å. Atoms tagged 0 stayed where the potentials put them, and those tagged 2 moved as one body. The undoped stacks' and crystalline oxides' values were calculated beforehand in the DFT code, with the same PAW files. A threshold shift is the vacuum step of a blank, which is the same stack with a layer of HfO₂, less this stack's.", "check_against_measurements": "This method missed its check: for six elements, differences between mean shifts were 0.32 V off, where 0.25 was allowed and predicting no change gives 0.44. That supports a large change's direction, and not its size. The other quantities are unchecked.", "limits": "There is no silicon channel, gate metal or fixed charge, and the layer was put at the interface by hand. The potentials have no explicit long-range electrostatics. PET-MAD's energies favour large dipoles more than r²SCAN's do, so it probably exaggerates differences between layers. The slab's free faces can set its gap. The melt's height is fixed by an assumed volume for each oxide, which the added thickness mostly repeats.", "note": "This is one small glass. Its step scatters from glass to glass by 0.6 to 1.2 V, depending on the layer, so only the mean of many is a prediction. A state's shares are as the DFT code divides it among the atoms, and another division would give other shares.", "zero_of_the_shifts": "The blank only adds HfO₂ to HfO₂, which should shift nothing, yet its vacuum step lies 0.26 ± 0.05 V from that of the stack with no layer, for an unknown cause. So the zero of these shifts is unsure by about that much, and those from the blank were mostly more negative than the measured ones.", "threshold_shift_of_all_cells_V": {"mean": -0.573, "standard_error": 0.06, "cells": 127, "mean_from_the_stack_with_no_layer": -0.309}, "r2SCAN": {"vacuum_step_hafnia_less_silica_eV": -0.895, "slab_gap_eV": 4.437, "highest_filled_state_shares": {"O": 0.95, "Si": 0.0, "Hf": 0.05, "La": 0.0}, "lowest_empty_state_shares": {"O": 0.45, "Si": 0.0, "Hf": 0.4, "La": 0.14}, "threshold_shift_V": -0.372, "largest_force_left_eV_per_angstrom": 0.089, "dopants": {"La": {"effective_coordination_number": 5.4, "oxygen_bond_angstrom": 2.441, "share_of_its_oxygens_on_Si": 0.46, "share_of_its_oxygens_on_Hf": 0.5}}, "Si_O_Si_bridges": 41, "oxygens_on_one_Si": 14, "O_O_bonds": 0}, "structure_from_the_learned_potentials": {"cell_angstrom": [10.5, 10.5, 30.0], "elements": "O O Si O O O O O O Si Si O Si Si Si O O O Si O O O Si O O O Si Si O O Si O O O Si O Si O O Si O O O O O Si O Si O Si Si O O Si Si Si O O O O O Si O O O O Si Si O O O O Hf O O Hf Hf O O Hf O O O Hf O O O O O O O O O Hf O O O Hf Hf O O Hf O Hf O O Hf O Hf O Hf O O O Hf O Hf Hf O O O O O Hf Hf O Hf Hf Hf Hf O O O O O O Hf O O O O Hf O O La La La O O La La O O La O O O O La O O O La O", "tags": "01111011100000101111101111100001011011100010001001100011011011101101010121122121111122211211222211222111122221212111122222112112111111221122222211111111111111111111", "positions_angstrom": [[4.499, 5.243, 8.291], [1.944, 3.016, 10.136], [6.563, 0.31, 14.315], [7.227, 7.392, 13.013], [3.532, 8.537, 12.272], [5.368, 9.921, 8.121], [5.69, 0.946, 15.545], [1.299, 8.407, 11.002], [8.254, 5.056, 11.351], [0.792, 3.009, 8.942], [7.914, 2.068, 6.667], [8.447, 5.785, 8.801], [2.76, 0.124, 5.927], [0.438, 2.083, 6.157], [7.698, 6.03, 10.222], [2.792, 8.955, 5.514], [9.98, 6.668, 16.357], [8.076, 7.582, 10.518], [0.526, 6.286, 17.504], [6.072, 6.03, 10.154], [0.978, 9.951, 13.23], [0.823, 3.657, 5.772], [2.92, 8.253, 10.81], [6.026, 1.034, 10.152], [9.526, 8.546, 12.444], [10.291, 0.116, 10.914], [2.829, 3.655, 11.39], [3.788, 9.513, 8.314], [1.086, 4.467, 8.223], [6.609, 2.054, 5.662], [2.963, 7.455, 6.344], [3.495, 6.831, 10.278], [4.731, 3.863, 6.037], [8.179, 1.726, 11.447], [4.54, 5.636, 9.86], [4.02, 1.155, 5.508], [2.004, 5.237, 13.852], [1.918, 5.634, 17.037], [4.664, 7.16, 14.128], [8.201, 5.135, 7.344], [9.337, 1.757, 5.914], [6.716, 5.608, 6.775], [10.46, 2.318, 12.398], [8.079, 3.522, 7.371], [2.84, 0.066, 7.546], [6.01, 0.874, 8.537], [4.156, 4.328, 10.722], [5.057, 2.26, 6.195], [9.622, 5.495, 6.573], [9.779, 1.651, 11.099], [6.86, 0.786, 11.516], [3.342, 8.028, 7.821], [1.396, 0.926, 5.467], [5.08, 5.308, 6.762], [3.321, 8.03, 13.771], [6.222, 7.686, 14.268], [7.493, 1.018, 7.858], [3.228, 2.574, 12.519], [3.255, 4.684, 14.754], [1.676, 6.366, 6.361], [2.096, 6.942, 14.005], [8.007, 8.328, 11.922], [9.958, 2.618, 9.803], [4.261, 6.503, 5.964], [3.452, 9.477, 9.892], [9.416, 3.431, 17.211], [0.707, 5.04, 6.711], [0.317, 9.387, 11.877], [0.707, 1.94, 7.739], [2.106, 4.896, 12.23], [5.08, 1.998, 7.808], [7.27, 9.738, 11.665], [9.079, 4.788, 22.994], [0.259, 10.114, 19.042], [7.284, 10.314, 18.823], [3.828, 2.202, 24.1], [7.328, 2.203, 24.102], [4.158, 5.329, 18.782], [5.577, 6.151, 24.475], [2.109, 9.128, 19.117], [5.626, 2.354, 20.591], [5.598, 7.547, 20.564], [10.471, 5.278, 18.705], [8.922, 9.031, 18.969], [0.324, 8.925, 22.718], [9.08, 3.346, 24.524], [3.827, 8.924, 22.715], [7.282, 7.732, 18.699], [8.996, 2.252, 20.699], [3.832, 6.203, 22.516], [5.535, 4.25, 16.891], [2.136, 0.16, 20.725], [7.322, 8.923, 22.717], [9.072, 10.037, 23.001], [7.326, 6.204, 22.516], [9.073, 0.903, 24.474], [2.076, 5.174, 20.852], [0.428, 6.404, 20.452], [5.575, 10.041, 23.004], [7.332, 3.674, 22.708], [2.077, 3.344, 24.518], [0.151, 1.016, 20.452], [0.531, 2.529, 19.226], [5.501, 3.816, 19.036], [9.134, 5.021, 20.884], [0.328, 6.205, 22.515], [5.58, 4.791, 22.993], [5.576, 0.906, 24.481], [0.324, 7.448, 24.104], [9.165, 7.529, 20.39], [3.826, 7.449, 24.104], [3.74, 7.829, 18.862], [9.072, 8.592, 24.529], [5.605, 5.014, 20.826], [9.109, 3.673, 19.24], [9.135, 9.487, 17.017], [7.345, 6.416, 20.366], [0.326, 2.201, 24.098], [2.075, 6.149, 24.471], [3.83, 3.673, 22.706], [2.076, 0.902, 24.471], [0.324, 0.954, 22.515], [7.424, 5.009, 18.885], [7.276, 1.171, 20.372], [7.322, 7.448, 24.105], [3.919, 10.441, 18.699], [3.884, 10.301, 16.44], [2.075, 10.036, 22.999], [5.6, 8.935, 19.02], [3.779, 6.425, 20.418], [5.533, 10.292, 20.767], [3.694, 2.659, 18.964], [8.124, 0.516, 14.52], [7.411, 3.806, 14.695], [3.833, 0.954, 22.517], [2.075, 8.592, 24.527], [3.982, 1.196, 20.326], [3.154, 1.724, 15.951], [7.323, 0.954, 22.518], [0.328, 3.674, 22.704], [5.573, 8.595, 24.533], [2.079, 4.788, 22.993], [9.076, 6.151, 24.473], [5.578, 3.348, 24.519], [7.936, 5.264, 16.493], [8.548, 1.29, 16.639], [5.078, 3.191, 14.796], [8.965, 10.243, 20.815], [3.205, 9.306, 14.761], [4.195, 6.397, 16.748], [0.319, 9.149, 15.607], [0.674, 7.604, 18.503], [6.65, 6.89, 15.57], [1.614, 1.59, 13.93], [1.999, 7.756, 20.676], [0.295, 1.1, 15.81], [6.086, 9.281, 14.249], [0.61, 4.559, 14.319], [1.735, 3.113, 17.369], [6.082, 1.133, 12.925], [5.162, 8.866, 17.003], [2.156, 9.418, 17.079], [9.057, 4.08, 13.14], [7.368, 2.488, 18.733]]}, "structure_after_r2SCAN": {"cell_angstrom": [10.5, 10.5, 30.0], "elements": "O O Si O O O O O O Si Si O Si Si Si O O O Si O O O Si O O O Si Si O O Si O O O Si O Si O O Si O O O O O Si O Si O Si Si O O Si Si Si O O O O O Si O O O O Si Si O O O O Hf O O Hf Hf O O Hf O O O Hf O O O O O O O O O Hf O O O Hf Hf O O Hf O Hf O O Hf O Hf O Hf O O O Hf O Hf Hf O O O O O Hf Hf O Hf Hf Hf Hf O O O O O O Hf O O O O Hf O O La La La O O La La O O La O O O O La O O O La O", "tags": "01111011100000101111101111100001011011100010001001100011011011101101010121122121111122211211222211222111122221212111122222112112111111221122222211111111111111111111", "positions_angstrom": [[4.499, 5.243, 8.291], [1.942, 3.01, 10.13], [6.63, 0.343, 14.244], [7.103, 7.47, 12.876], [3.437, 8.598, 12.198], [5.368, 9.921, 8.121], [5.885, 1.052, 15.517], [1.238, 8.346, 10.86], [8.335, 5.163, 11.388], [0.792, 3.009, 8.942], [7.914, 2.068, 6.667], [8.447, 5.785, 8.801], [2.76, 0.124, 5.927], [0.438, 2.083, 6.157], [7.707, 6.046, 10.219], [2.792, 8.955, 5.514], [9.974, 6.853, 16.194], [7.968, 7.642, 10.387], [0.524, 6.452, 17.348], [6.085, 5.956, 10.179], [0.929, 9.814, 13.118], [0.823, 3.657, 5.772], [2.868, 8.245, 10.742], [6.002, 1.104, 10.137], [9.459, 8.49, 12.308], [10.262, 0.082, 10.824], [2.816, 3.678, 11.37], [3.788, 9.513, 8.314], [1.086, 4.467, 8.223], [6.609, 2.054, 5.662], [2.963, 7.455, 6.344], [3.509, 6.842, 10.246], [4.731, 3.863, 6.037], [8.203, 1.759, 11.411], [4.549, 5.639, 9.853], [4.02, 1.155, 5.508], [2.054, 5.273, 13.83], [1.887, 5.785, 16.839], [4.59, 7.261, 14.032], [8.201, 5.135, 7.344], [9.337, 1.757, 5.914], [6.716, 5.608, 6.775], [10.538, 2.256, 12.338], [8.079, 3.522, 7.371], [2.84, 0.066, 7.546], [6.01, 0.874, 8.537], [4.134, 4.345, 10.71], [5.057, 2.26, 6.195], [9.622, 5.495, 6.573], [9.793, 1.624, 11.057], [6.864, 0.853, 11.479], [3.342, 8.028, 7.821], [1.396, 0.926, 5.467], [5.08, 5.308, 6.762], [3.233, 8.11, 13.697], [6.142, 7.786, 14.147], [7.493, 1.018, 7.858], [3.278, 2.615, 12.488], [3.373, 4.809, 14.659], [1.676, 6.366, 6.361], [2.049, 6.978, 13.938], [7.929, 8.367, 11.798], [9.955, 2.621, 9.782], [4.261, 6.503, 5.964], [3.417, 9.496, 9.874], [9.45, 3.614, 17.043], [0.707, 5.04, 6.711], [0.255, 9.311, 11.752], [0.707, 1.94, 7.739], [2.06, 4.9, 12.207], [5.08, 1.998, 7.808], [7.248, 9.802, 11.569], [9.07, 5.017, 22.834], [0.24, 10.263, 18.931], [7.244, 10.498, 18.679], [3.818, 2.43, 23.94], [7.318, 2.431, 23.942], [4.177, 5.503, 18.65], [5.567, 6.379, 24.315], [2.103, 9.323, 18.972], [5.639, 2.553, 20.453], [5.588, 7.744, 20.412], [10.431, 5.481, 18.544], [8.879, 9.242, 18.854], [0.314, 9.154, 22.558], [9.071, 3.575, 24.364], [3.818, 9.153, 22.556], [7.275, 7.908, 18.553], [9.001, 2.451, 20.578], [3.822, 6.431, 22.356], [5.576, 4.39, 16.748], [2.14, 0.378, 20.557], [7.312, 9.152, 22.557], [9.063, 10.266, 22.842], [7.316, 6.433, 22.356], [9.064, 1.131, 24.314], [2.064, 5.376, 20.695], [0.424, 6.614, 20.292], [5.566, 10.269, 22.845], [7.323, 3.903, 22.548], [2.067, 3.572, 24.358], [0.156, 1.216, 20.283], [0.492, 2.69, 19.008], [5.485, 3.974, 18.888], [9.128, 5.219, 20.725], [0.318, 6.433, 22.355], [5.571, 5.019, 22.833], [5.567, 1.134, 24.321], [0.315, 7.676, 23.945], [9.167, 7.73, 20.236], [3.817, 7.677, 23.944], [3.712, 8.011, 18.724], [9.062, 8.821, 24.369], [5.609, 5.218, 20.677], [9.132, 3.846, 19.116], [9.127, 9.722, 16.912], [7.338, 6.596, 20.206], [0.316, 2.43, 23.938], [2.066, 6.377, 24.311], [3.82, 3.901, 22.546], [2.066, 1.13, 24.312], [0.314, 1.182, 22.355], [7.435, 5.188, 18.736], [7.274, 1.369, 20.221], [7.313, 7.677, 23.946], [3.928, 10.608, 18.525], [3.873, 10.412, 16.34], [2.066, 10.264, 22.84], [5.588, 9.104, 18.871], [3.768, 6.618, 20.26], [5.52, 10.494, 20.609], [3.764, 2.811, 18.772], [8.211, 0.401, 14.373], [7.58, 3.73, 14.681], [3.824, 1.182, 22.357], [2.066, 8.82, 24.367], [3.988, 1.395, 20.152], [3.253, 1.804, 15.669], [7.314, 1.183, 22.358], [0.318, 3.902, 22.544], [5.563, 8.824, 24.374], [2.07, 5.016, 22.833], [9.067, 6.379, 24.313], [5.569, 3.577, 24.359], [7.915, 5.396, 16.393], [8.479, 1.528, 16.436], [5.121, 3.228, 14.697], [8.942, 10.453, 20.66], [3.131, 9.409, 14.654], [4.189, 6.479, 16.604], [0.205, 9.195, 15.513], [0.723, 7.775, 18.309], [6.616, 6.991, 15.432], [1.775, 1.39, 13.76], [1.965, 7.97, 20.538], [0.317, 1.424, 15.641], [5.988, 9.38, 14.144], [0.738, 4.52, 14.398], [1.44, 3.219, 16.904], [6.111, 1.21, 12.893], [5.141, 8.97, 16.852], [2.097, 9.664, 16.94], [9.21, 4.049, 13.108], [7.412, 2.666, 18.576]]}, "run_times": ["melt and quench of 2 cells with the learned potential PET-MAD, 64 runs (164 atoms): 2,375 to 5,383 s each on 4 vCPUs (AMD EPYC, Intel Xeon).", "r²SCAN relaxation, 128 runs (164 atoms): 133 to 978 s each on 16 vCPUs (AMD EPYC, Intel Xeon).", "HSE06 single point, 4 runs (164 atoms): 462 to 799 s each on 16 vCPUs (AMD EPYC, Intel Xeon)."]}